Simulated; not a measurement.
{"formula": "C6H9O9P3", "space_group": "P-1", "property": "orbital make-up of the electronic states", "method": {"name": "r²SCAN+rVV10, with Löwdin's projections of the states", "program": "our DFT code", "known_error": "In our tests on 61 crystals, our DFT code and VASP agreed within 0.05 eV on a centre and 1 point on a share nine times in ten, but another choice of orbitals often changes a share by 10 to 60% of itself, and typically moves a centre by 0.1 eV, or by 0.3 for an early metal's d and 0.7 for a metal's p."}, "notes": ["Our DFT code projects the states on free atoms' orbitals, made orthogonal by Löwdin's method, and our own script averages over energy, so counts and shares are approximate.", "A shell's centre is the mean energy of the middle 80% of its filled states, over all its element's atoms, and its marks are the means around their 10% and 90% points. Its count includes its share of the bonds, so a formally empty shell has one too.", "What a shell has below the lowest energy that is counted, as in the 2s bands of N, O and F, is left out, so its count can be short.", "Energies are from the valence-band top, and states are counted down to −12 eV. A shell may have gaps between its marks, so its centre is a mean and needn't be a level. Weight in a distant band can pull a mark far out, and the centre too.", "The shares of the highest filled and the lowest empty state are means over any states that are degenerate with them. Those within 0.3 eV can differ, since a flatter band nearby can outweigh that state.", "The rest of the states lies in shells that aren't named, such as most elements' outer s, or in no orbital, as between the atoms.", "The remaining notes are on the crystal's structure and ground state.", "In a crystal of molecules, the gap in r²SCAN+rVV10 was typically 35 to 45% narrower than by G₀W₀ in our tests."], "structure": {"cell": {"a": 7.498, "b": 9.263, "c": 9.553, "alpha": 109.53, "beta": 103.07, "gamma": 110.92}, "sites": [["C", "2i", 0.1685, 0.3933, 0.3513], ["C", "2i", 0.1799, 0.3176, 0.4553], ["C", "2i", 0.2403, 0.5718, 0.414], ["C", "2i", 0.2579, 0.4198, 0.6213], ["C", "2i", 0.3226, 0.6753, 0.581], ["C", "2i", 0.3268, 0.5984, 0.6836], ["H", "2i", 0.0756, 0.375, -0.02], ["H", "2i", 0.1245, 0.1786, 0.4057], ["H", "2i", 0.1861, 0.0917, 0.0179], ["H", "2i", 0.192, 0.0577, 0.6239], ["H", "2i", 0.2307, 0.6295, 0.3325], ["H", "2i", 0.322, 0.9441, 0.8623], ["H", "2i", 0.3195, -0.0141, 0.4112], ["H", "2i", 0.3844, 0.6774, 0.8127], ["H", "2i", 0.3979, 0.5641, 0.0707], ["P", "2i", 0.0587, 0.2536, 0.1389], ["P", "2i", 0.2809, 0.3315, 0.761], ["P", "2i", 0.4298, 0.9067, 0.6627], ["O", "2i", 0.0032, 0.3575, 0.054], ["O", "2i", 0.1262, 0.9106, 0.8986], ["O", "2i", 0.129, 0.1337, 0.6683], ["O", "2i", 0.2304, 0.217, 0.0947], ["O", "2i", 0.2358, 0.425, 0.8989], ["O", "2i", 0.2965, 0.9492, 0.5564], ["O", "2i", 0.3413, 0.0169, 0.3226], ["O", "2i", 0.4531, 0.9792, 0.8406], ["O", "2i", 0.4958, 0.6493, 0.1866]], "relaxed_in": "r²SCAN+rVV10", "starting_structure": "a measured one from the Crystallography Open Database"}, "values": {"filled_shells": {"C 2p": {"electrons_per_atom": 3.0, "centre_eV": -3.89, "lower_mark_eV": -9.0, "upper_mark_eV": -0.3}, "H 1s": {"electrons_per_atom": 0.5, "centre_eV": -6.47, "lower_mark_eV": -9.9, "upper_mark_eV": -2.7}, "P 3p": {"electrons_per_atom": 1.3, "centre_eV": -5.72, "lower_mark_eV": -8.8, "upper_mark_eV": -2.8}, "O 2p": {"electrons_per_atom": 5.0, "centre_eV": -3.31, "lower_mark_eV": -8.0, "upper_mark_eV": -1.1}}, "shares_within_0.3_eV_of_the_valence_band_top_percent": {"C 2p": 83, "O 2p": 16, "the rest": 1}, "shares_within_0.3_eV_of_the_conduction_band_bottom_percent": {"C 2p": 82, "P 3p": 6, "O 2p": 4, "H 1s": 1, "the rest": 7}, "shares_of_the_highest_filled_state_percent": {"C 2p": 90, "O 2p": 9, "the rest": 1}, "shares_of_the_lowest_empty_state_percent": {"C 2p": 80, "P 3p": 7, "O 2p": 4, "H 1s": 1, "the rest": 8}}, "ground_state": {"method": "r²SCAN+rVV10", "program": "our DFT code", "energy_above_hull_meV_per_atom": 86, "magnetic_order": "none"}, "run_times": {"this_property": ["Our DFT code, r²SCAN+rVV10 single point with density of states (54 atoms, 48 k-points, 504-point k-mesh for the density of states): 2.0 min on 16 vCPUs (AMD EPYC)."]}}